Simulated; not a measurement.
{"series": "Reduction of M(III) with 4 × fluoride, at a net charge of −1, to M(II), with no proton", "what_changes": "the element M", "about": "These values are gathered from the members' own records, and the series may have further members that aren't given here. A pair of members is compared in the methods that have both. The methods disagree on it if two put it in opposite orders, each by more than any stated margin, and it's otherwise too close to tell if one is within that margin. Signs are counted likewise. A percentage is null where the mean size is within the margin. Agreement between methods doesn't show that they're right.", "quantities": [{"quantity": "standard potential against the hydrogen electrode, in V, with 12 outer waters", "methods_and_checks": ["Single points in def2-TZVPD and SMD water, with any CCSD(T) in a local approximation (DLPNO) and near its basis limit, on B3LYP-D4's structures and vibrations of the lowest forms that a learned potential proposed, at 25 °C. Any CCSD(T) has ωB97M-V's outer waters. All methods share their arrangements, which scatter by about 6 kJ/mol a solute, so small differences between members may be chance. Against 76 potentials that were measured, or follow from measured constants, ωB97M-V's values with 12 outer waters were 0.20 V off on average (34% of their mean size), with a mean error of +0.12. The other methods' average misses were: PBE0-D3(BJ) 0.19, r²SCAN-D4 0.31, CCSD(T) 0.08 (on 12). Between like-charged cases that differ only in the ion or the ligand, the 104 changes were off by 35% of their measured mean size, and 96% of the 83 of 0.2 V or more had the right sign. Within one oxidation state, the 46 changes were off by 14% of their measured mean size, and 100% of the 35 of 0.2 V or more had the right sign. The check of ωB97M-V, whose marks were 0.3 V, 50% and 85%, was passed."], "members": [{"member": "V", "note": "[VF₄(H₂O)₂]⁻ + e⁻ ⇌ [VF₄(H₂O)₂]²⁻.", "ωB97M-V": -1.03, "PBE0-D3(BJ)": -1.0, "r²SCAN-D4": -1.16}, {"member": "Cr", "note": "[CrF₄(H₂O)₂]⁻ + e⁻ ⇌ [CrF₄(H₂O)]²⁻ + H₂O.", "ωB97M-V": -1.0, "PBE0-D3(BJ)": -0.93, "r²SCAN-D4": -1.47}, {"member": "Mn", "note": "[MnF₄(H₂O)₂]⁻ + e⁻ ⇌ [MnF₄(H₂O)₂]²⁻.", "ωB97M-V": 0.52, "PBE0-D3(BJ)": 0.49, "r²SCAN-D4": -0.04}, {"member": "Fe", "note": "[FeF₄(H₂O)₂]⁻ + e⁻ ⇌ [FeF₄(H₂O)₂]²⁻. Its record lists a doubt.", "ωB97M-V": 0.16, "PBE0-D3(BJ)": 0.04, "r²SCAN-D4": -0.45}, {"member": "Co", "note": "[CoF₄(H₂O)₂]⁻ + e⁻ ⇌ [CoF₄(H₂O)₂]²⁻.", "ωB97M-V": 1.41, "PBE0-D3(BJ)": 1.63, "r²SCAN-D4": 0.72}, {"member": "Ni", "note": "[NiF₄(H₂O)₂]⁻ + e⁻ ⇌ [NiF₄(H₂O)₂]²⁻. Its record lists a doubt.", "ωB97M-V": 2.33, "PBE0-D3(BJ)": 2.34, "r²SCAN-D4": 1.65}, {"member": "Cu", "note": "[CuF₄(H₂O)₂]⁻ + e⁻ ⇌ [CuF₄(H₂O)]²⁻ + H₂O.", "ωB97M-V": 2.52, "PBE0-D3(BJ)": 2.45, "r²SCAN-D4": 1.61}, {"member": "Ru", "note": "[RuF₄(H₂O)₂]⁻ + e⁻ ⇌ [RuF₄(H₂O)₂]²⁻.", "ωB97M-V": -0.56, "PBE0-D3(BJ)": -0.73, "r²SCAN-D4": -1.03}], "agreement": {"margin": 0.05, "all methods": {"on_each_member's_sign": {"agree": 6, "disagree": 1, "too_close_to_tell": 1}, "on_each_pair's_order": {"agree": 26, "disagree": 1, "too_close_to_tell": 1}}, "PBE0-D3(BJ) against ωB97M-V": {"on_each_member's_sign": {"agree": 7, "disagree": 0, "too_close_to_tell": 1}, "on_each_pair's_order": {"agree": 27, "disagree": 0, "too_close_to_tell": 1}, "mean_difference": -0.0075, "mean_absolute_difference_as_percent_of_the_mean_size": 7.6, "mean_absolute_difference_in_changes_between_members_as_percent_of_their_mean_size": 8.4}, "r²SCAN-D4 against ωB97M-V": {"on_each_member's_sign": {"agree": 6, "disagree": 1, "too_close_to_tell": 1}, "on_each_pair's_order": {"agree": 26, "disagree": 0, "too_close_to_tell": 2}, "mean_difference": -0.565, "mean_absolute_difference_as_percent_of_the_mean_size": 47.4, "mean_absolute_difference_in_changes_between_members_as_percent_of_their_mean_size": 15.2}}}, {"quantity": "standard potential against the hydrogen electrode, in V, with no outer waters", "methods_and_checks": ["Single points in def2-TZVPD and SMD water, with any CCSD(T) in a local approximation (DLPNO) and near its basis limit, on B3LYP-D4's structures and vibrations of the lowest forms that a learned potential proposed, at 25 °C. Each species' form was chosen by ωB97M-V, allowing for outer waters, and so needn't be its lowest without them, or in another method. Against 76 potentials that were measured, or follow from measured constants, ωB97M-V's values with no outer waters were 0.47 V off on average (83% of their mean size), with a mean error of +0.43. The other methods' average misses were: PBE0-D3(BJ) 0.36, r²SCAN-D4 0.27, LC-ωPBE-D3(BJ) 0.44, CCSD(T) 0.29 (on 12). Between like-charged cases that differ only in the ion or the ligand, the 104 changes were off by 29% of their measured mean size, and 99% of the 83 of 0.2 V or more had the right sign. Within one oxidation state, the 46 changes were off by 18% of their measured mean size, and 100% of the 35 of 0.2 V or more had the right sign. The check of ωB97M-V, whose marks were 0.3 V, 50% and 85%, was missed."], "members": [{"member": "V", "note": "[VF₄(H₂O)₂]⁻ + e⁻ ⇌ [VF₄(H₂O)₂]²⁻.", "ωB97M-V": -1.8, "PBE0-D3(BJ)": -2.0, "r²SCAN-D4": -2.19, "LC-ωPBE-D3(BJ)": -1.87}, {"member": "Cr", "note": "[CrF₄(H₂O)₂]⁻ + e⁻ ⇌ [CrF₄]²⁻ + 2 H₂O.", "ωB97M-V": -1.1, "PBE0-D3(BJ)": -1.15, "r²SCAN-D4": -1.64, "LC-ωPBE-D3(BJ)": -1.03}, {"member": "Mn", "note": "[MnF₄(H₂O)₂]⁻ + e⁻ ⇌ [MnF₄]²⁻ + 2 H₂O.", "ωB97M-V": 0.13, "PBE0-D3(BJ)": -0.05, "r²SCAN-D4": -0.67, "LC-ωPBE-D3(BJ)": 0.07}, {"member": "Fe", "note": "[FeF₄(H₂O)₂]⁻ + e⁻ ⇌ [FeF₄]²⁻ + 2 H₂O. Its record lists a doubt.", "ωB97M-V": -0.23, "PBE0-D3(BJ)": -0.45, "r²SCAN-D4": -1.0, "LC-ωPBE-D3(BJ)": -0.13}, {"member": "Co", "note": "[CoF₄(H₂O)₂]⁻ + e⁻ ⇌ [CoF₄]²⁻ + 2 H₂O.", "ωB97M-V": 1.38, "PBE0-D3(BJ)": 1.53, "r²SCAN-D4": 0.5, "LC-ωPBE-D3(BJ)": 1.45}, {"member": "Ni", "note": "[NiF₄(H₂O)₂]⁻ + e⁻ ⇌ [NiF₄(H₂O)₂]²⁻. Its record lists a doubt.", "ωB97M-V": 1.59, "PBE0-D3(BJ)": 1.35, "r²SCAN-D4": 0.7, "LC-ωPBE-D3(BJ)": 1.37}, {"member": "Cu", "note": "[CuF₄(H₂O)₂]⁻ + e⁻ ⇌ [CuF₄]²⁻ + 2 H₂O.", "ωB97M-V": 2.33, "PBE0-D3(BJ)": 2.06, "r²SCAN-D4": 1.25, "LC-ωPBE-D3(BJ)": 2.31}, {"member": "Ru", "note": "[RuF₄(H₂O)₂]⁻ + e⁻ ⇌ [RuF₄(H₂O)₂]²⁻.", "ωB97M-V": -1.14, "PBE0-D3(BJ)": -1.54, "r²SCAN-D4": -1.78, "LC-ωPBE-D3(BJ)": -1.5}], "agreement": {"margin": 0.05, "all methods": {"on_each_member's_sign": {"agree": 7, "disagree": 1}, "on_each_pair's_order": {"agree": 26, "disagree": 1, "too_close_to_tell": 1}}, "PBE0-D3(BJ) against ωB97M-V": {"on_each_member's_sign": {"agree": 7, "disagree": 0, "too_close_to_tell": 1}, "on_each_pair's_order": {"agree": 26, "disagree": 1, "too_close_to_tell": 1}, "mean_difference": -0.176, "mean_absolute_difference_as_percent_of_the_mean_size": 17.6, "mean_absolute_difference_in_changes_between_members_as_percent_of_their_mean_size": 10.2}, "r²SCAN-D4 against ωB97M-V": {"on_each_member's_sign": {"agree": 7, "disagree": 1}, "on_each_pair's_order": {"agree": 27, "disagree": 0, "too_close_to_tell": 1}, "mean_difference": -0.749, "mean_absolute_difference_as_percent_of_the_mean_size": 61.8, "mean_absolute_difference_in_changes_between_members_as_percent_of_their_mean_size": 14.6}, "LC-ωPBE-D3(BJ) against ωB97M-V": {"on_each_member's_sign": {"agree": 8, "disagree": 0}, "on_each_pair's_order": {"agree": 26, "disagree": 1, "too_close_to_tell": 1}, "mean_difference": -0.0612, "mean_absolute_difference_as_percent_of_the_mean_size": 10.0, "mean_absolute_difference_in_changes_between_members_as_percent_of_their_mean_size": 10.2}}}]}